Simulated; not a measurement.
{"formula": "BiSb3Te6", "space_group": "R-3m", "property": "core-level shift in X-ray photoemission", "of": {"line": "Sb 3d", "reference": "antimony, in space group 166"}, "method": {"name": "r²SCAN without spin–orbit coupling, with a core electron taken out of one atom in a supercell of 80 atoms, and the valence electrons relaxed (ΔSCF). Our own script subtracts the reference crystal's result", "program": "VASP 6.6.1, with our DFT code and pydefect 0.10.1 for a charged supercell's images", "known_error": "In our tests on 31 lines of mostly covalent crystals with a gap and no oxygen or halogen, it missed the measured shifts by 0.3 eV on average, usually too high, and by about 0.9 in diamond, AlN and ZnS, while in ionic oxides most shifts were about 1 eV too high."}, "notes": ["The hole leaves the supercell charged. The screening part includes a correction of +0.05 eV for its periodic images, with the electrons' permittivity of 22.9 to 38.4 that our DFT code gives in r²SCAN.", "Counted from the valence band's top, as the known error's measurements of such crystals are too, a shift tells as much of that top as of the atom's charge. Counted from the Fermi level, as most spectra are, the line would lie higher by up to that top's real distance from the conduction band. The top is r²SCAN's, whose error differs between kinds of state, so a small shift between two crystals with unlike tops may be the functional's.", "If the valence band's top is mainly of the p states of Te, spin–orbit coupling would raise it, and the shift with it, by tenths of an eV.", "A positive shift is a higher binding energy than the reference's. The initial-state part is from the level's depth in the ground state, and the screening part is positive where the hole is screened less well than in the reference. Satellites, vibrations and surfaces are left out.", "The level's depth is from the crystal's own cell, and the screening part from two runs of the supercell with the same settings, with the hole and without. There the hole's atom is a species of its own, and the others may have softer PAW files.", "The reference was calculated at its measured structure.", "The remaining notes are on the crystal's structure and ground state.", "The ground state's band edges weren't searched for again with spin–orbit coupling, so its gap with that may be too wide. The ground state's two gaps alone don't show whether spin–orbit coupling has inverted the bands.", "Without spin–orbit coupling, the gap in r²SCAN+rVV10 of a compound of Pb, Bi or Po can be far wider than the real one, as it is in PbTe and Bi₂Te₃.", "With spin–orbit coupling a gap in r²SCAN+rVV10 is usually too narrow, unless the bands are inverted, so it needn't be nearer the real one than the gap without."], "structure": {"cell": {"a": 8.628, "c": 31.106}, "sites": [["Bi", "6c", 0, 0, 0.3984], ["Sb", "18h", 0.1659, 0.8341, 0.9363], ["Te", "3a", 0, 0, 0], ["Te", "6c", 0, 0, 0.2162], ["Te", "9e", 0.5, 0, 0], ["Te", "18h", 0.1621, 0.8379, 0.1192]], "relaxed_in": "r²SCAN+rVV10", "starting_structure": "an ordered model of a disordered alloy, made by putting other elements into a structure from the Materials Project or the Crystallography Open Database and relaxing it with the learned potential PET-OMat"}, "values": {"binding_energy_from_the_valence_band_top_eV": 528.7, "binding_energy_shift_eV": 0.5, "initial_state_part_eV": 0.24, "screening_part_eV": 0.26, "counted_from": "the valence band's top", "reference_counted_from": "the Fermi level"}, "ground_state": {"method": "r²SCAN+rVV10", "program": "our DFT code", "energy_above_hull_meV_per_atom": 0, "magnetic_order": "none"}, "run_times": {"this_property": ["Our DFT code, r²SCAN DFPT permittivity and Born charges with their ground state (20 atoms, 4×4×4 k-mesh, 7×7×7 k-mesh for the density and further k-points of its own for the field's response): 8.6 min on 16 vCPUs (AMD EPYC).", "pydefect, image-charge correction: 2 s on 4 vCPUs (AMD EPYC).", "Its runs, timed or not, include those on its reference."]}}